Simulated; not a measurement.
{"material": "IrGe", "space_group": "Pnma (62)", "method": "Plane-wave PAW DFT in our DFT code, on a perfect, fully ordered crystal, which may really be disordered, or stable only at another pressure or temperature. The main method, r²SCAN, relaxed it at 0 K within its space group, and searched its primitive cell for a lower electronic or magnetic state. Its Fermi surface is in r²SCAN, PBEsol, LAK (the meta-GGA of Lebeda, Aschebrock and Kümmel), HSE06 and r²SCAN with spin–orbit coupling, all from that structure and any moments, with no further search. Spin–orbit coupling is left out unless it's named. The interpolated bands were cut into sheets at a row of energies, for a thermal mean at 295 K, and Chambers's formula was summed over the electrons' semiclassical orbits on them, without magnetic breakdown. Except in any section on phonons, the scattering isn't calculated. Every state is assumed to have either the same mean free path λ or the same relaxation time, whose size then cancels from the weak-field Hall coefficient.", "definitions": "The Hall tensor R is that of E = (R B) × J, and is negative for electrons. Its mean is a third of its trace. The Hall density is 1/|eR|, from that mean, and counts the carriers only for a single round pocket. ρλ is the resistivity times an equal path, and its mean is that of the mean conductivity. The Hall mobility is the size of the mean R over the mean resistivity, so in an anisotropic metal it mixes directions. It's left out where the anisotropy is extreme, or puts it above the mobility for every choice of axes. The ballistic conductance is per area of the named plane. x lies along a, y in the plane of a and b, and z at right angles to both.", "tests": "Our tests, as shares of a Hall tensor's largest component (or of 0.5e-10 m³/C, if that is more), for assumed scattering: in the main method, finer meshes and sheets moved about 4,000 metals' tensors at 0 K by a median 0.3%, about one in 100 by over 10%, and the worst by 56%. Our own sum over the triangles stands in for the orbits where the usual sheets failed, where ρλ differs over tenfold between directions, or where the tensors at 0 and 295 K lie very far apart. In PBEsol, VASP with BoltzTraP2 repeated 131 cells of up to 8 atoms within a median 2.5% for equal paths and 5% for equal times, though a tenth were over about 20% off, and the worst 73%. The finer settings moved the mean transverse magnetoresistance at 100 T nm by a median 0.3% of itself and up to 20%, where it's over 0.001%. HSE06's k-mesh is twice as coarse as the others', and neither it nor the phonons' meshes were tested.", "lab_check": "Our Hall coefficients missed their lab check, which was fixed beforehand for equal paths. In 15 nonmagnetic compounds at room temperature, two of them silicides and none an aluminide, the main method's differed from the measured ones by a median 59%, with one sign wrong, and 5 of 14 elements' signs were wrong too. For equal times the compounds' differed by 57%, with no sign wrong. With the phonons' own scattering they differed by 39%, with no sign wrong, in the 14 that gave a value. Most of the measurements are of films or were read off figures, and three doubtful ones were left out. Other studies of three of our worst misses, which we looked for only afterwards, differ from those used by up to tenfold and lie nearer to ours, so these figures may overstate our errors up to twofold.", "series": ["The Ge–Ir system: Hall coefficients", "Crystals in Pnma with 4 Ge and 4 X in the primitive cell: Hall coefficients"], "doubts": ["Some of these results are doubtful; see the notes after them."], "with_the_phonons'_scattering": {"method": "The linearised Boltzmann equation was solved at 295 K, at each functional's own 0 K lattice and without spin–orbit coupling, with harmonic phonons and their couplings from density-functional perturbation theory. It leaves out thermal expansion, anharmonicity, defects and all other scattering. The mean free path is ρλ over the resistivity, averaged over three axes.", "by_method": {"r²SCAN": {"Hall_coefficient_1e-10_m3_C": {"field along a": 1.3, "field along b": 2.37, "field along c": 1.71, "mean": 1.79}, "resistivity_uohm_cm": {"along a": 72.9, "along b": 20.9, "along c": 36.9, "mean": 33.9}, "mean_free_path_nm": 3.11, "Hall_mobility_cm2_V_s": 5.3, "cell_lengths_A": [5.565, 3.582, 6.274]}}, "the_resistivity's_lab_check": "This method missed its lab check. At room temperature the main method differed from the measured phonon-limited resistivities of 10 compounds by a factor of 1.6 on average (7 too low). Studies of one compound can differ by 70%. It differed from 16 less certain values, most of which include defects' resistance, by a factor of 1.9 on average (15 too low)."}, "Hall_coefficient_at_295_K_for_assumed_scattering_1e-10_m3_C": {"r²SCAN": {"equal_mean_free_paths": {"field along a": 1.36, "field along b": 1.13, "field along c": 2.15, "mean": 1.55}, "equal_relaxation_times": {"field along a": 1.01, "field along b": 0.133, "field along c": 1.56, "mean": 0.902}}, "PBEsol": {"equal_mean_free_paths": {"field along a": 1.36, "field along b": 0.863, "field along c": 2.11, "mean": 1.45}, "equal_relaxation_times": {"field along a": 1.06, "field along b": -0.149, "field along c": 1.46, "mean": 0.79}}, "LAK": {"equal_mean_free_paths": {"field along a": 1.52, "field along b": 1.41, "field along c": 2.16, "mean": 1.7}, "equal_relaxation_times": {"field along a": 1.06, "field along b": 0.252, "field along c": 1.51, "mean": 0.941}}, "HSE06": {"equal_mean_free_paths": {"field along a": 1.63, "field along b": 1.15, "field along c": 2.38, "mean": 1.72}, "equal_relaxation_times": {"field along a": 0.997, "field along b": 0.64, "field along c": 1.56, "mean": 1.07}}, "r²SCAN with spin–orbit coupling": {"equal_mean_free_paths": {"field along a": 1.51, "field along b": 2.31, "field along c": 1.95, "mean": 1.92}, "equal_relaxation_times": {"field along a": 1.25, "field along b": 0.611, "field along c": 1.8, "mean": 1.22}}}, "its_mean_for_equal_paths": {"sign": "All 5 methods with a value have it positive, though they share that assumption.", "range_across_methods_1e-10_m3_C": 0.47, "as_percent_of_their_mean_size": 28.0}, "from_that_mean": {"r²SCAN": {"sign": "as of holes", "Hall_density_1e22_per_cm3": 4.04, "Hall_density_per_atom": 0.631, "Hall_mobility_for_each_nm_of_path_cm2_V_s": 1.39}, "PBEsol": {"sign": "as of holes", "Hall_density_1e22_per_cm3": 4.32, "Hall_density_per_atom": 0.675, "Hall_mobility_for_each_nm_of_path_cm2_V_s": 1.3}, "LAK": {"sign": "as of holes", "Hall_density_1e22_per_cm3": 3.68, "Hall_density_per_atom": 0.575, "Hall_mobility_for_each_nm_of_path_cm2_V_s": 1.51}, "HSE06": {"sign": "as of holes", "Hall_density_1e22_per_cm3": 3.63, "Hall_density_per_atom": 0.568, "Hall_mobility_for_each_nm_of_path_cm2_V_s": 1.49}, "r²SCAN with spin–orbit coupling": {"sign": "as of holes", "Hall_density_1e22_per_cm3": 3.25, "Hall_density_per_atom": 0.508, "Hall_mobility_for_each_nm_of_path_cm2_V_s": 1.62}}, "by_band_in_r²SCAN_for_equal_paths": {"about": "The bands near the Fermi level, upwards in energy, but for those with next to no part. Two that a screw axis sticks together on a face of the zone count as one.", "bands": [{"percent_of_the_conductivity": 59.4, "part_of_the_mean_Hall_coefficient_1e-10_m3_C": 2.21}, {"percent_of_the_conductivity": 40.6, "part_of_the_mean_Hall_coefficient_1e-10_m3_C": -0.659}]}, "magnetoresistance": {"about": "The rise of the resistivity in a field, in % and to no finer than 0.001, for equal paths. It depends only on the field times the path. A mean is over fields and currents along x, y and z. These values have no lab check.", "transverse_mean": {"r²SCAN": {"100 T nm": 1.2, "1000 T nm": 30.0}, "PBEsol": {"100 T nm": 1.2, "1000 T nm": 30.0}, "LAK": {"100 T nm": 1.1, "1000 T nm": 29.0}, "HSE06": {"100 T nm": 0.89, "1000 T nm": 26.0}, "r²SCAN with spin–orbit coupling": {"100 T nm": 1.4, "1000 T nm": 37.0}}, "longitudinal_mean": {"r²SCAN": {"100 T nm": 0.68, "1000 T nm": 17.0}, "PBEsol": {"100 T nm": 0.7, "1000 T nm": 18.0}, "LAK": {"100 T nm": 0.63, "1000 T nm": 16.0}, "HSE06": {"100 T nm": 0.47, "1000 T nm": 14.0}, "r²SCAN with spin–orbit coupling": {"100 T nm": 0.46, "1000 T nm": 14.0}}, "in_r²SCAN_at_100_T_nm": {"field along x": {"current along x": 1.0, "current along y": 0.61, "current along z": 1.8}, "field along y": {"current along x": 1.2, "current along y": 0.23, "current along z": 1.2}, "field along z": {"current along x": 1.7, "current along y": 0.57, "current along z": 0.81}}}, "Fermi_surface": {"r²SCAN": {"rho_lambda_1e-16_ohm_m2": {"along a": 17.8, "along b": 7.84, "along c": 11.6, "mean": 11.1}, "mean_speed_1e5_m_s": 5.94, "ballistic_conductance_1e15_S_m2": {"(001)": 0.657, "(100)": 0.509, "(010)": 0.804, "(110)": 0.757, "(101)": 0.544, "(011)": 0.804, "(111)": 0.747}}, "PBEsol": {"rho_lambda_1e-16_ohm_m2": {"along a": 18.3, "along b": 7.75, "along c": 11.5, "mean": 11.1}, "mean_speed_1e5_m_s": 5.6, "ballistic_conductance_1e15_S_m2": {"(001)": 0.659, "(100)": 0.504, "(010)": 0.813, "(110)": 0.761, "(101)": 0.542, "(011)": 0.81, "(111)": 0.751}}, "LAK": {"rho_lambda_1e-16_ohm_m2": {"along a": 17.7, "along b": 7.91, "along c": 11.8, "mean": 11.2}, "mean_speed_1e5_m_s": 6.02, "ballistic_conductance_1e15_S_m2": {"(001)": 0.645, "(100)": 0.509, "(010)": 0.795, "(110)": 0.752, "(101)": 0.539, "(011)": 0.797, "(111)": 0.741}}, "HSE06": {"rho_lambda_1e-16_ohm_m2": {"along a": 20.2, "along b": 7.82, "along c": 12.0, "mean": 11.5}, "mean_speed_1e5_m_s": 7.06, "ballistic_conductance_1e15_S_m2": {"(001)": 0.628, "(100)": 0.464, "(010)": 0.797, "(110)": 0.737, "(101)": 0.509, "(011)": 0.792, "(111)": 0.728}}, "r²SCAN with spin–orbit coupling": {"rho_lambda_1e-16_ohm_m2": {"along a": 18.6, "along b": 8.17, "along c": 13.1, "mean": 11.9}, "mean_speed_1e5_m_s": 5.4, "ballistic_conductance_1e15_S_m2": {"(001)": 0.593, "(100)": 0.476, "(010)": 0.768, "(110)": 0.719, "(101)": 0.507, "(011)": 0.759, "(111)": 0.704}}}, "at_0_K": {"Hall_coefficient_1e-10_m3_C": {"r²SCAN": {"equal_mean_free_paths": {"field along a": 1.38, "field along b": 0.575, "field along c": 2.42, "mean": 1.46}, "equal_relaxation_times": {"field along a": 1.04, "field along b": 0.063, "field along c": 1.59, "mean": 0.897}}}, "largest_change_of_a_component_with_finer_meshes_and_sheets_in_r²SCAN": {"equal_mean_free_paths": {"1e-10_m3_C": 0.002, "percent_of_the_largest_component": 0.1}, "equal_relaxation_times": {"1e-10_m3_C": 0.001, "percent_of_the_largest_component": 0.1}}}, "copper_calculated_likewise": {"Hall_coefficient_at_295_K_1e-10_m3_C": {"with_the_phonons'_scattering": {"r²SCAN": -0.399, "PBEsol": -0.389, "RPBE": -0.477}, "equal_mean_free_paths": {"r²SCAN": -0.357, "PBEsol": -0.358, "LAK": -0.35, "HSE06": -0.375}, "equal_relaxation_times": {"r²SCAN": -0.452, "PBEsol": -0.453, "LAK": -0.444, "HSE06": -0.472}}, "transverse_magnetoresistance_at_100_T_nm_percent": {"r²SCAN": 0.027, "PBEsol": 0.027, "LAK": 0.027, "HSE06": 0.028}}, "structure_in_r²SCAN": {"conventional_cell": {"lengths_A": [5.5655, 3.5825, 6.2738], "angles_deg": [90.0, 90.0, 90.0]}, "primitive_vectors_A": [[5.5655, 0.0, 0.0], [0.0, 3.5825, 0.0], [0.0, 0.0, 6.2738]], "fractional_sites": [["Ir", 0.0012, 0.25, 0.2092], ["Ir", 0.4988, 0.75, 0.7092], ["Ir", 0.9988, 0.75, 0.7908], ["Ir", 0.5012, 0.25, 0.2908], ["Ge", 0.1932, 0.25, 0.5788], ["Ge", 0.3068, 0.75, 0.0788], ["Ge", 0.8068, 0.75, 0.4212], ["Ge", 0.6932, 0.25, 0.9212]]}, "notes_on_the_results": {"doubts": ["In r²SCAN its ρλ differs 2.3-fold between directions, so a polycrystal's Hall coefficient can lie far from this mean."]}, "run_times": ["r²SCAN relaxation of the crystal, with a search for lower electronic states, in our DFT code (8 atoms): 214 s on 32 vCPUs (Intel Xeon).", "r²SCAN Fermi sheets at 295 K, with their orbits in a magnetic field, in our DFT code (8 atoms): 214 s on 16 vCPUs (AMD EPYC).", "r²SCAN Fermi sheets at 0 K, with their orbits in a magnetic field, in our DFT code, 2 runs (8 atoms): 26 to 93 s each on 16 vCPUs (AMD EPYC).", "PBEsol Fermi sheets at 295 K, with their orbits in a magnetic field, in our DFT code (8 atoms): 141 s on 16 vCPUs (AMD EPYC).", "LAK Fermi sheets at 295 K, with their orbits in a magnetic field, in our DFT code (8 atoms): 466 s on 16 vCPUs (AMD EPYC 9755).", "HSE06 Fermi sheets at 295 K, with their orbits in a magnetic field, in our DFT code (8 atoms): 422 s on 16 vCPUs (AMD EPYC 9755).", "r²SCAN with spin–orbit coupling Fermi sheets at 295 K, with their orbits in a magnetic field, in our DFT code (8 atoms): 125 s on 16 vCPUs (AMD EPYC 9R45).", "r²SCAN phonons and their Hall coefficient, in our DFT code (8 atoms): 2,300 s on 32 vCPUs (AMD EPYC)."]}